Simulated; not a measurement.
{"formula": "Li4P3", "space_group": "Pnma", "property": "relaxed structure and formation energy", "method": {"name": "r²SCAN", "program": "dft", "known_error": "On compounds other than oxides and halides in our tests, it missed measured formation enthalpies by 0.06 eV per atom and volumes by 1.6% on average. Its competing phases and elements may have used any of our builds. Put on one zero, their energies agreed within 0.13 meV per atom in nine of ten, but about one magnetic run in fifty ended in another state."}, "notes": ["A learned potential took the relaxation's first steps, and DFT finished it. No distortion of lower symmetry was looked for, except any that an order of spins or orbitals brings, so the crystal may be unstable against one.", "The hull is built from a list of measured and predicted phases of these elements, in the same method. Most of those were relaxed by a learned potential and then loosely by DFT, which in a few left the potential's cell as it was.", "The states at the Fermi level are averaged over about 0.1 eV.", "A label such as Li1 counts that element's sites, in the structure's order.", "The formation energy is relative to bcc Li and black P (measured enthalpies usually start from red P or else from white P, which lies higher)."], "structure": {"cell": {"a": 11.182, "b": 3.871, "c": 10.155}, "sites": [["Li", "4c", 0.0212, 0.25, 0.1244], ["Li", "4c", 0.0894, 0.25, 0.4322], ["Li", "4c", 0.1726, 0.25, 0.8816], ["Li", "4c", 0.3003, 0.25, 0.1472], ["P", "4c", 0.0322, 0.25, 0.6881], ["P", "4c", 0.3261, 0.25, 0.5314], ["P", "4c", 0.351, 0.25, 0.7428]], "relaxed_in": "r²SCAN", "before_relaxation": {"source": "a calculated one from the Open Quantum Materials Database", "space_group": "Pnma", "cell": {"a": 11.052, "b": 3.83, "c": 10.057}, "sites": [["Li", "4c", 0.021, 0.25, 0.1248], ["Li", "4c", 0.0891, 0.25, 0.4328], ["Li", "4c", 0.1719, 0.25, 0.8829], ["Li", "4c", 0.3002, 0.25, 0.1477], ["P", "4c", 0.0349, 0.25, 0.6868], ["P", "4c", 0.3256, 0.25, 0.531], ["P", "4c", 0.3504, 0.25, 0.7451]]}}, "values": {"formation_energy_eV_per_atom": -0.658, "energy_above_hull_meV_per_atom": 7, "cohesive_energy_eV_per_atom": 3.01, "band_gap_eV": 0.0, "states_at_fermi_level_per_eV_per_atom": 0.09, "unenhanced_sommerfeld_coefficient_mJ_per_K2_per_mol_of_atoms": 0.22, "density_g_per_cm3": 1.82, "volume_Å3_per_atom": 15.7, "magnetic_order": "none", "dimensions_of_bonding": 3, "is_polar": false, "nearest_neighbours_Å": {"P–P": 2.14, "Li–P": 2.44}, "neighbours": {"Li1": "7 P at 2.69 to 2.78 Å", "Li2": "6 P at 2.66 to 2.83 Å", "Li3": "4 P (1 at 2.44, 2 at 2.46 and 1 at 2.51 Å) [LiP₄, with angles of 93, 104, 111 and 119°]", "Li4": "6 P (2 at 2.67, 2 at 2.73 and 2 at 2.75 Å)", "P1 and P2": "1 P at 2.14 to 2.16 Å and 8 Li at 2.46 to 2.83 Å", "P3": "2 P at 2.14 and 2.16 Å (116° apart) and 7 Li at 2.44 to 2.81 Å"}, "shortest_distances_of_other_pairs_Å": {"Li–Li": 2.91}, "lowest_mixture_of_other_formulas": [{"formula": "LiP", "space_group": "P2_1/c", "share_of_atoms": 0.714, "formation_energy_eV_per_atom": -0.612, "structure_is_from": "the Materials Project"}, {"formula": "Li3P", "space_group": "P6_3/mmc", "share_of_atoms": 0.286, "formation_energy_eV_per_atom": -0.799, "structure_is_from": "the Materials Project"}], "energy_above_that_mixture_meV_per_atom": 7}, "notes_on_the_results": {"notes": ["Through its 4 to 7 P, each Li shares faces with 0 to 4 Li, edges with 8 to 12 Li, and corners with 10 to 13 Li.", "Another structure of this formula, one built by analogy with a form of K₄P₃, in space group Cmcm, lies 12 meV per atom above the crystal.", "No moments survive from a start with parallel spins."]}, "run_times": {"relaxation_and_ground_state": ["The learned potential PET-MAD, first guess at the structure, which DFT may not use (28 atoms): 18 s on 4 vCPUs (AMD EPYC).", "r²SCAN single point (28 atoms, 20 k-points, spin-polarised): 12 s on 4 vCPUs (AMD EPYC).", "r²SCAN single point, 3 runs (28 atoms): from 6 s (84 k-points, spin-polarised, light settings) to 10 s (216 k-points) on 16 vCPUs, summing to 24 s.", "r²SCAN relaxation (28 atoms, 96 k-points, 6 steps): 8 s on 16 vCPUs (AMD EPYC).", "r²SCAN single point with band energies (28 atoms, 108 k-points, bands at 117 k-points): 9 s on 16 vCPUs (AMD EPYC).", "Together these used 13 vCPU-minutes."]}}